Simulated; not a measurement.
{"formula": "CdTiO3", "space_group": "Pmc2_1", "property": "piezoelectric response", "method": {"name": "r²SCAN, from the Berry phases and stresses of strained cells, the Born charges and the vibrations at Γ, at 0 K", "program": "dft", "known_error": "In our tests of r²SCAN on three crystals like wurtzite, d₃₃ was 2 to 20% from the measured one, and a soft crystal's coefficients, or those whose electrons' and atoms' parts largely cancel, can be much further off."}, "notes": ["The coefficients are the independent ones of one domain, in Voigt's notation, with x along a and y in the plane of a and b. e is for a held strain, and d for a free crystal. Both change sign in the inverted crystal.", "The remaining notes are on the crystal's structure and ground state.", "A real form can lie above another if it is made at high pressure or temperature. DFT can also misrank two forms, as r²SCAN puts rutile above anatase, and hcp Co above bcc.", "The gap in r²SCAN is typically 20 to 30% too narrow, by our tests."], "caution": "Some of these results are doubtful; see the notes after them.", "structure": {"cell": {"a": 7.612, "b": 5.32, "c": 5.442}, "sites": [["Cd", "2a", 0, 0.2372, 0], ["Cd", "2b", 0.5, 0.2537, 0.0816], ["Ti", "4c", 0.2493, 0.2549, 0.5315], ["O", "2a", 0, 0.3424, 0.5796], ["O", "2b", 0.5, 0.1605, 0.5208], ["O", "4c", 0.2014, 0.0516, 0.2541], ["O", "4c", 0.2971, 0.4505, 0.8487]], "relaxed_in": "r²SCAN", "starting_structure": "a calculated one from the Materials Project"}, "values": {"largest_longitudinal_e_C_per_m2": null, "largest_longitudinal_d_pC_per_N": null, "largest_shear_d_pC_per_N": null, "size_of_hydrostatic_d_pC_per_N": null, "largest_longitudinal_g_mV_m_per_N": null, "largest_thickness_coupling_k2_percent": null, "largest_shear_thickness_coupling_k2_percent": null, "largest_clamped_film_e31f_C_per_m2": null, "largest_harvesting_figure_GPa": null, "e_C_per_m2": null, "d_pC_per_N": null}, "ground_state": {"method": "r²SCAN", "program": "dft", "energy_above_hull_meV_per_atom": 26, "magnetic_order": "none"}, "notes_on_the_results": {"notes": ["The numbers that follow are only as calculated, and are too unsure to count as results. A small error in the forces would change the coefficients e by more than a quarter, mostly through the vibration at 33 cm⁻¹. That vibration's kinetic energy is 72% O and 24% Ti.", "Piezoelectric stress coefficients, with x along a and y in the plane of a and b: e₁₅ = −20.99, e₂₄ = −5.65, e₃₁ = −1.24, e₃₂ = −5.55 and e₃₃ = −5.81 C/m². Strain coefficients, for a free crystal, as calculated but too unsure to count: d₁₅ = −312, d₂₄ = −104, d₃₁ = 9.6, d₃₂ = −16.1 and d₃₃ = −20.0 pC/N.", "Elastic constants, with the atoms free and no field: C₁₁ = 344, C₁₂ = 121, C₁₃ = 130, C₂₂ = 285, C₂₃ = 105, C₃₃ = 268, C₄₄ = 54.5, C₅₅ = 67.2 and C₆₆ = 90.5 GPa.", "The longitudinal e is largest in size along (x, y, z) = (0.79, 0.00, 0.62), at −17.88 C/m². Of that, −0.16 comes from the electrons with the atoms held, and −17.72 from the atoms' shifts, to which the vibration at 33 cm⁻¹ (72% O and 24% Ti, by kinetic energy) gives −16.05.", "A plate's most nearly longitudinal thickness vibration has a coupling k² of up to 26.1%, with the plate's normal along (x, y, z) = (0.00, 0.67, 0.74). Along it, the stiffness against stretching is 245 GPa. A shear thickness vibration's k² is up to 41.9%, with the normal along b. Its motion is along (x, y, z) = (0.00, 0.00, 1.00), with an e of 5.65 C/m² in size and a stiffness at zero field of 54.5 GPa.", "A clamped film's transverse coefficient e₃₁,f is too unsure to count as a result, since a small error in the forces would change it by more than a quarter.", "The strain coefficients d are too unsure to count one by one, since together they would change by more than a quarter with C₁₁, C₂₂, … C₆₆ each 1 GPa stiffer and the vibrations stiffer by their likely error. Most of that change comes from the vibrations, the lowest of which is at 33 cm⁻¹. So stiffened, the largest longitudinal d would be 46.6 pC/N and the largest shear coefficient would be 95.0 pC/N. A plate's largest voltage coefficient g is less sensitive, and is 43.6 mV m/N in size, with the field along (x, y, z) = (0.00, 0.70, 0.71). The hydrostatic coefficient, which is the polarisation that an equal pressure on all sides gives, is less sensitive, and is 26.5 pC/N in size. For a field along the polar axis, in whichever sense gives the larger result, the least of the three principal strain coefficients is −9.6 pC/N.", "Those oversensitive figures came out as follows: e₃₁,f 22.54 C/m², e₃₁,f²/ε 48.7 GPa, the largest longitudinal d 120.6 pC/N and the largest shear coefficient 312.4 pC/N.", "The remaining notes are on the crystal's structure and ground state.", "The crystal lies 26 meV per atom above another structure of this formula, one from the Materials Project in space group R-3."]}, "run_times": {"this_property": ["r²SCAN DFPT Γ-point phonons, permittivity and Born charges with their ground state (20 atoms, 72 k-points, further k-points of its own for the field's response): 2.0 min on 16 vCPUs (Intel Xeon).", "r²SCAN DFPT Γ-point phonons with their ground state (20 atoms, 280 k-points): 4.5 min on 16 vCPUs (Intel Xeon).", "r²SCAN single point with Berry-phase polarisation, 7 runs (20 atoms, 100 k-points): 43 to 58 s each on 4 vCPUs (Intel Xeon), summing to 6.0 min.", "Together these used 2.1 vCPU-hours."]}}